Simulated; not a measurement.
{"formula": "Sr2Sn3Bi3", "space_group": "P-62m", "property": "Mössbauer parameters", "of": {"nucleus": "119Sn"}, "method": {"name": "r²SCAN+rVV10", "program": "dft", "known_error": "In our tests its isomer shifts missed 27 measured ones by 0.12 mm/s on average, and its splittings were typically a quarter off, and too large for tin(II)."}, "notes": ["The parameters are for atoms at rest. Velocities are for the γ ray of 23.87 keV. The splitting has the sign of eQVzz, for the excited level's tabulated quadrupole moment Q of −132 mb (Stone, IAEA, INDC(NDS)-0833, 2021).", "The isomer shift is against CaSnO₃ or SnO₂, from the density at the nucleus by a straight line that is fitted to the measured shifts of 27 sites. How well it ranks similar crystals hasn't been tested.", "Spin–orbit coupling is left out, which can move the gradients at and beside Sn and Bi. In our tests it moved some heavy elements' by next to nothing, and Bi's in Bi₂Se₃ by over half."], "structure": {"cell": {"a": 8.362, "c": 4.294}, "sites": [["Sr", "2c", "1/3", "2/3", 0], ["Sn", "3f", 0.2093, 0, 0], ["Bi", "3g", 0.6671, 0, 0.5]], "relaxed_in": "r²SCAN+rVV10", "starting_structure": "a calculated one from the Alexandria database"}, "values": {"sites": {"Sn": {"isomer_shift_mm_per_s": 2.73, "quadrupole_splitting_mm_per_s": 0.78, "Vzz_1e21_V_per_m2": -9.28, "asymmetry": 0.31, "Vzz_axis": "at right angles to c"}}}, "ground_state": {"method": "r²SCAN+rVV10", "program": "dft", "energy_above_hull_meV_per_atom": 107, "magnetic_order": "none"}, "notes_on_the_results": {"notes": ["By Löwdin's projections, Sn's valence shell holds 1.58 s and 2.30 p electrons, of which the p orbital along the axis of Vzz holds 0.84 electrons, and the two across it 0.73 each on average. These counts move charge from anions to cations, so they compare only between sites with like neighbours, and to about 0.03 electron. In our tests an imbalance of under 0.2 electron followed the gradient poorly. In a few test crystals an s electron was worth about +3.6 mm/s of shift, and a p electron −0.4.", "The remaining notes are on the crystal's structure and ground state.", "Spin–orbit coupling takes the ground state's density of states at the Fermi level from 0.37 to 0.47 per eV per atom."]}, "run_times": {"this_property": ["r²SCAN+rVV10 single point with electric field gradients, 2 runs (8 atoms): 11 s (960 k-points) and 19 s (1,900 k-points) on 16 vCPUs (AMD EPYC).", "r²SCAN+rVV10 single point (8 atoms, 432 k-points): 54 s on 4 vCPUs (Intel Xeon).", "Together these used 12 vCPU-minutes."]}}